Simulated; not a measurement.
{"formula": "K6Tl3Cl14", "space_group": "P3", "property": "magnetic ground state among collinear orders", "method": {"name": "r²SCAN+rVV10", "program": "dft", "known_error": "On insulators without a U in our tests, it told rightly whether a magnet has a net moment or is an antiferromagnet in 124 of 135, missed measured ordered moments by 0.4 μB on average, and gave an order to 9 of 22 that really have none. Its competing phases and elements may have used any of our builds. Put on one zero, their energies agreed within 0.13 meV per atom in nine of ten, but about one magnetic run in fifty ended in another state."}, "notes": ["The moments are spins alone, and a site's is that within a sphere whose radius is about 0.4 of its atom's shortest bond.", "A label such as Tl1 counts that element's sites, in the structure's order.", "The values with spin–orbit coupling rest on a further run, with no atom moved and the spins started along c. All the others leave it out."], "caution": "Some of these results are doubtful; see the notes after them.", "structure": {"cell": {"a": 10.669, "c": 6.848}, "sites": [["K", "3d", 0.0291, 0.4969, 0], ["K", "3d", 0.2881, 0.1648, 0.4424], ["Tl", "1a", 0, 0, 0.0187], ["Tl", "1b", "1/3", "2/3", 0.5523], ["Tl", "1c", "2/3", "1/3", 0.6532], ["Cl", "1a", 0, 0, 0.6323], ["Cl", "1b", "1/3", "2/3", 0.1945], ["Cl", "3d", 0.1192, 0.2672, 0.1784], ["Cl", "3d", 0.2013, 0.7769, 0.6992], ["Cl", "3d", 0.4321, 0.2267, 0.866], ["Cl", "3d", 0.5373, 0.0987, 0.4356]], "relaxed_in": "r²SCAN+rVV10", "starting_structure": "a calculated one from the Alexandria database"}, "values": {"magnetic_order": "antiferromagnetic", "kind_of_order_is_decided_in_this_method": false, "net_moment_μB_per_formula_unit": 0.0, "site_moments_μB": {"Tl1": [0.21, -0.21], "Cl1": [0.14, -0.14], "Cl3": [0.14, -0.14]}, "with_spin_orbit": {"sizes_of_spin_moments_μB": {"Tl": {"from": 0.0, "to": 0.21}}}, "without_it_on_the_same_k_points": {"sizes_of_spin_moments_μB": {"Tl": {"from": 0.0, "to": 0.21}}}, "list_of_orders": [{"order": "the ground state's order (spins opposed in all of the Tl1–Tl1 pairs at 6.85 Å and 2/3 at 10.67 Å)", "energy_meV_per_magnetic_atom": -0.5}, {"order": "spins opposed in all of the Tl1–Tl1 pairs at 6.85 Å and none at 10.67 Å", "energy_meV_per_magnetic_atom": -0.4}, {"order": "spins opposed in none of the Tl1–Tl1 pairs at 6.85 Å and 2/3 at 10.67 Å", "energy_meV_per_magnetic_atom": -0.1}, {"order": "parallel spins", "energy_meV_per_magnetic_atom": 0}]}, "ground_state": {"method": "r²SCAN+rVV10", "program": "dft", "energy_above_hull_meV_per_atom": 49}, "notes_on_the_results": {"notes": ["By their coarse meshes of k-points, the list's energies can be several meV off.", "The magnetic order is undecided, since the lowest states are too close to rank with confidence. One of them has a net moment of 1.0 μB per formula unit, and the values are for another. Spins are parallel out to 2.71 Å, and opposed in all of the Cl1–Cl3 pairs at 3.97 Å and in all of the Cl1–Tl1 pairs at 4.20 Å. The spins form (101) layers 1.9 Å apart, three up and three down. With its spins parallel, the net moment is 1.00 μB per formula unit, which counts the spin outside the spheres too.", "This is the lowest state found from five collinear starts. The list's distances and energies, per magnetic atom, are from rougher runs with fewer k-points, on the structure relaxed from parallel spins. With the full k-points, and relaxed only where that promised a gain, this state lies 0.5 meV per magnetic atom below parallel spins. Relaxing this order promised next to no gain, so its structure is the one to which the parallel start relaxed. The gap depends on the order: in r²SCAN+rVV10 and on the same k-points, another state, with a net moment of 1.0 μB per formula unit, has a gap that is 0.17 eV narrower. The list leaves out the state without moments, which lies at +22. The atoms that count as magnetic here are 1/3 of the Tl and 2/7 of the Cl.", "The ground state's band edges weren't searched for again with spin–orbit coupling, so its gap with that may be too wide.", "Where a spin is spread over several atoms, as here, the gap in r²SCAN+rVV10 was typically about half of HSE06's in our tests.", "By the formula's charges, its Tl has a partly filled s shell, so in the real crystal those ions may split into two valences, and have no moments. In our tests the lowest forms of BaBiO₃, SrBiO₃ and BiO₂ had two Bi sites and no moments."]}}